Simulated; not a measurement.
{"formula": "TlPaCl5", "space_group": "C2/c", "property": "refractive index and optical absorption", "method": {"name": "r²SCAN+rVV10 by independent particles, moved to HSE06's gap, without excitons, local fields, phonons or spin–orbit coupling", "program": "dft", "known_error": "We have no test on magnets, and in our tests on 54 other crystals with direct gaps over 1.2 eV, it missed the refractive index measured below the gap by 3% on average."}, "notes": ["Spin–orbit coupling, which is left out, splits a partly filled f shell, and may change the gap and this spectrum markedly.", "The onsets share the error of HSE06's gap. We have no test on such magnets, and in our tests on four magnetic dioxides of actinides HSE06 missed the measured gap by 0.3 eV on average.", "Coordinates of k are in the reciprocal axes of the conventional cell.", "The remaining notes are on the crystal's structure and ground state.", "Few compounds of Pa have been made, so a missing competing phase is likelier than usual.", "A partly filled 5f shell has several states in r²SCAN, and a calculation can end in one that is up to 0.1 eV per atom above the lowest, with another gap and another ranking of the magnetic orders.", "r²SCAN puts the filled 5f levels of protactinium too high and the empty ones too low, so the real gap may be much wider than r²SCAN's, as it was by 1.5 to 2 eV in our tests of three dioxides.", "With spin–orbit coupling a gap in r²SCAN+rVV10 is usually too narrow, so it needn't be nearer the real one than the gap without.", "r²SCAN+rVV10 can choose the wrong magnetic order, or give one to a crystal that really has none."], "caution": "Some of these results are doubtful; see the notes after them.", "structure": {"cell": {"a": 11.471, "b": 7.34, "c": 11.065, "beta": 114.12}, "sites": [["Tl", "4e", 0, 0.5026, 0.25], ["Pa", "4a", 0, 0, 0], ["Cl", "4e", 0, 0.0391, 0.25], ["Cl", "8f", 0.1167, 0.3141, 1.0368], ["Cl", "8f", 0.2118, 0.1728, 0.6241]], "relaxed_in": "r²SCAN+rVV10", "starting_structure": "a calculated one from the Alexandria database"}, "values": {"refractive_index_at_long_wavelengths": 1.81, "electronic_permittivity": 3.26, "refractive_index_at_589_nm": 1.84, "refractive_index_at_589_nm_by_polarisation": {"at 24° from c": 1.8, "along b": 1.85, "at 48° from a": 1.86}, "birefringence_at_long_wavelengths": 0.059, "birefringence_at_589_nm": 0.063, "abbe_number": 39, "onset_of_direct_absorption_at_1_per_μm_eV": 4.44, "onset_above_band_gap_eV": 1.17, "onset_of_direct_absorption_at_10_per_μm_eV": 6.34, "direct_absorption_at_589_nm_per_μm": 0, "efficiency_of_an_ideal_solar_cell_0.5_μm_thick_by_direct_absorption_percent": 0.4}, "ground_state": {"method": "r²SCAN+rVV10", "program": "dft", "energy_above_hull_meV_per_atom": 59, "magnetic_order": "antiferromagnetic", "kind_of_order_is_decided_in_this_method": false}, "notes_on_the_results": {"notes": ["Every transition is moved up by 2.14 eV, which makes the least direct gap 3.27 eV, as in HSE06. That is also its band gap.", "The transition across r²SCAN+rVV10's least direct gap, at the zone-boundary point k = (1, 0, −0.5), is forbidden or nearly so: its Kane energy 2|p|²/m is under 0.01 eV. No transition at that point up to 3.0 eV higher has a mean Kane energy of 1 eV.", "Direct absorption that is under 1 per μm, but can still matter in a thick piece, begins at the least direct gap of 3.27 eV.", "Some polarisation reaches 1 per μm at 3.78 eV, but from 3.81 to 4.41 eV none does, and only at 4.72 eV do they all. The first polarisation lies at 52° from a and the last at 3° from c, 65° apart. In between, the strongest absorption falls back to 0.08 per μm, at 4.06 eV.", "Up to 10 eV, the mean ε₂, smoothed by 0.1 eV, has peaks of 0.20 at 4.8 eV and 6.8 at 9.0 eV.", "The shift exceeds the gap that it corrects, so the strength of the absorption near the edge is uncertain. Where that absorption is strong, the index is uncertain too, even at long wavelengths. In a magnet one shift for all transitions is crude, and those within an ion's own shell, which colour many such crystals, are missing. With Tl and Pa, spin–orbit coupling could lower the edge by anything from almost nothing to about 1.2 eV, and no value from this spectrum is corrected for that. If p, d or f levels of Tl and Pa form a band edge, spin–orbit coupling mixes them, which can brighten a weak or forbidden transition, though not one that parity forbids, and can shrink the spread between polarisations. r²SCAN+rVV10 misplaces the f levels of Pa, so the transitions from or to them are unreliable.", "A weaker band lies below the main absorption, and the onset at 1 per μm may be either's.", "The remaining notes are on the crystal's structure and ground state.", "The crystal's relaxation moved far from the starting structure.", "The ground state's moments on protactinium are the spins alone, without the orbital moments that spin–orbit coupling brings. The real moments on protactinium, and their order, may be quite different, or they may vanish.", "The magnetic order is undecided, since the lowest states are too close to rank with confidence.", "The gap depends on the order: in r²SCAN+rVV10 and on the same k-points, another state, with a net moment of 1.0 μB per formula unit, has a gap that is 0.13 eV narrower."]}, "run_times": {"this_property": ["HSE06 single point with band energies, 2 runs (14 atoms, 18 k-points, spin-polarised): 9.2 min (bands at 6 k-points) and 11 min (bands at 9 k-points) on 16 vCPUs (Intel Xeon).", "PBEsol+U single point, 2 runs (14 atoms, 9 k-points, spin-polarised): 25 to 51 s each on 4 vCPUs (Intel Xeon).", "PBEsol+U search for the lowest filling of the orbitals (14 atoms, 9 k-points, spin-polarised, light settings): 79 s on 4 vCPUs (Intel Xeon).", "r²SCAN+rVV10 single point with independent-particle optics, 2 runs (14 atoms, 96 k-points, spin-polarised): 2.7 min (1 k-point for the optics, 47 empty bands) and 22 min (99 empty bands, k·p interpolation between the k-points) on 16 vCPUs (Intel Xeon).", "Together these used 12 vCPU-hours."]}}